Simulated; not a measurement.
{"formula": "Ca5Pd2In", "space_group": "I4/mcm", "property": "surface energy and work function", "of": {"face": "(1 0 1)", "terminations": ["Ca, with Ca at 0.23 Å and Pd at 0.86 Å beneath it as cut", "Ca, with Pd at 0.63 Å beneath it as cut"]}, "method": {"name": "r²SCAN on a slab", "program": "dft", "known_error": "In our r²SCAN tests, work functions were 0.2 eV too low on average and up to 0.7 (37 faces of 16 crystals), and five elements' mean surface energies within 21% of measurement; compounds' are untested."}, "notes": ["The surface stress is rough: in our test on one face of a metal, it went from 0.8 to 1.9 N/m with the mesh and the thickness.", "The cut breaks 12.3 Ca–Ca (3.54 to 3.79 Å), 9.2 Ca–Pd (3.06 to 3.13 Å), 7.7 Ca–In (3.37 to 3.62 Å) and 1.5 Pd–Pd (2.77 Å) bonds per nm², for the two new faces together.", "The slab's two sides differ, so its energy and stress are their means, and any pair of numbers is in the order of the terminations.", "The slab is bare and stoichiometric. A learned potential (PET-OMat) chose its cut and starting positions, from which r²SCAN relaxed it, with its middle held. A reconstruction may have been missed, and no other thickness was tried."], "structure": {"cell": {"a": 7.904, "c": 14.469}, "sites": [["Ca", "4c", 0, 0, 0], ["Ca", "16l", 0.1694, 0.6694, 0.1363], ["Pd", "8h", 0.3762, 0.8762, 0], ["In", "4a", 0, 0, 0.25]], "relaxed_in": "r²SCAN", "starting_structure": "a calculated one from the Alexandria database", "slab": {"atoms": 32, "thickness_A": 13.9, "surface_cell": {"a": 7.9, "b": 9.14, "gamma": 115.6}}}, "values": {"mean_surface_energy_J_per_m2": 0.76, "work_function_eV": [2.62, 2.75], "mean_tensile_surface_stress_averaged_over_directions_N_per_m": 0.5, "outer_atoms_move_out_from_slab_middle_A": [{"Ca": -0.07}, {"Ca": -0.2}]}, "ground_state": {"method": "r²SCAN", "program": "dft", "energy_above_hull_meV_per_atom": 0, "magnetic_order": "none"}, "notes_on_the_results": {"notes": ["Another cut of this face gives 0.76 J/m²."]}, "run_times": {"this_property": ["The learned potential PET-OMat, first guess at the structure, which DFT may not use (16 atoms): 10 s on 4 vCPUs (AMD EPYC).", "The learned potential PET-OMat, screening and relaxations of candidate slabs, 3 runs (at most 112 atoms): from 71 s (1 face) to 3.7 min (13 faces) on 16 vCPUs (AMD EPYC), summing to 6.1 min.", "r²SCAN relaxation in a fixed cell, 7 runs (cell with vacuum): from 36 s (32 atoms, 16 k-points, 5 steps) to 1.7 min (64 atoms, 12 k-points, 4 steps) on 16 vCPUs, summing to 6.9 min.", "r²SCAN single point, 11 runs: from 32 s (32 atoms, 49 k-points, cell with vacuum) to 2.5 min (32 atoms, 240 k-points) on 16 vCPUs, summing to 13 min.", "Together these used 6.9 vCPU-hours.", "These runs were for 7 cuts of its faces together."]}}